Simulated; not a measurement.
{"formula": "Li2FePuO6", "space_group": "R3", "property": "electric field gradients and quadrupole couplings", "method": {"name": "r²SCAN+U (U = 2.5 eV on Fe and 1 eV on Pu)", "program": "dft", "known_error": "In our tests on 74 crystals, none a known magnet or with a U, 83 quadrupole couplings lay typically 10% from the measured ones, but small ones can be far off, and in four salts with nearly degenerate d orbitals Fe's Mössbauer splittings were mostly 1.6 to 3 times too large."}, "notes": ["The gradients are for atoms at rest. Vzz is the tensor's principal value of largest size. A coupling is the size of eQVzz/h, for the isotope's tabulated quadrupole moment Q (Stone, IAEA, INDC(NDS)-0833, 2021). A site's number counts its element's sites in the structure's order.", "Spin–orbit coupling is left out, which can move the gradients at and beside Pu. In our tests it moved some heavy elements' by next to nothing, and Bi's in Bi₂Se₃ by over half.", "The gradients are those of the magnetic state, whose order, uneven filling of the orbitals or slight distortion can give a site a gradient or an asymmetry that the structure's symmetry forbids. Where it makes a site's atoms differ, the largest is given. An NQR line leaves out the hyperfine field of that order, which would split it.", "The remaining notes are on the crystal's structure and ground state.", "In our tests on oxides, the gap in r²SCAN with a U missed measured ones by 0.5 eV on average, and was about as often too wide as too narrow.", "r²SCAN+U can choose the wrong magnetic order, or give one to a crystal that really has none."], "caution": "The crystal's structure or ground state is in some doubt; see the notes after the results.", "structure": {"cell": {"a": 5.17, "c": 13.836}, "sites": [["Li", "3a", 0, 0, 0], ["Li", "3a", 0, 0, 0.4911], ["Fe", "3a", 0, 0, 0.21], ["Pu", "3a", 0, 0, 0.7072], ["O", "9b", 0.0408, 0.343, 0.2858], ["O", "9b", 0.0443, 0.6987, 0.7855]], "relaxed_in": "r²SCAN+U (U = 2.5 eV on Fe and 1 eV on Pu)", "starting_structure": "a calculated one from the Alexandria database"}, "values": {"sites": {"Li1": {"Vzz_1e21_V_per_m2": 0.066, "asymmetry": 0.0, "Vzz_axis": "along c", "isotope": "7Li", "quadrupole_coupling_size_MHz": 0.064, "highest_NQR_line_MHz": 0.032}, "Li2": {"Vzz_1e21_V_per_m2": 0.157, "asymmetry": 0.0, "Vzz_axis": "along c", "isotope": "7Li", "quadrupole_coupling_size_MHz": 0.152, "highest_NQR_line_MHz": 0.076}, "Fe": {"Vzz_1e21_V_per_m2": -0.44, "asymmetry": 0.0}, "Pu": {"Vzz_1e21_V_per_m2": null}, "O1": {"Vzz_1e21_V_per_m2": 6.72, "asymmetry": 0.19, "isotope": "17O", "quadrupole_coupling_size_MHz": 4.16, "highest_NQR_line_MHz": 1.24}, "O2": {"Vzz_1e21_V_per_m2": 6.78, "asymmetry": 0.18, "isotope": "17O", "quadrupole_coupling_size_MHz": 4.2, "highest_NQR_line_MHz": 1.25}}}, "ground_state": {"method": "r²SCAN+U", "program": "dft", "energy_above_hull_meV_per_atom": 79, "magnetic_order": "ferromagnetic"}, "notes_on_the_results": {"notes": ["In 10²¹ V/m², Vzz comes out as −6.15 (asymmetry 0.00) at Pu. That isn't given as a value, since the f shell may be partly filled, and this calculation can't be relied on for which of its orbitals are filled.", "The remaining notes are on the crystal's structure and ground state.", "The ground state's moments on plutonium are the spins alone, without the orbital moments that spin–orbit coupling brings. The real moments on plutonium, and their order, may be quite different, or they may vanish.", "The electrons with a U may settle in several states, and this is the lowest that a search found in this cell."]}, "run_times": {"this_property": ["r²SCAN+U single point with electric field gradients (10 atoms, 8×8×8 k-mesh, spin-polarised): 37 s on 16 vCPUs (Intel Xeon)."]}}